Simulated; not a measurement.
{"formula": "KAl(NH2)4", "space_group": "C222_1", "property": "effective masses", "method": {"name": "r²SCAN without spin–orbit coupling or phonons, as the bare bands' conductivity masses, averaged over each edge's carriers at 300 K", "program": "The DFT code and BoltzTraP2 26.3.1", "known_error": "We have no test on bands as narrow as its holes', whose masses depend strongly on the functional, and whose real carriers often hop as small polarons, while in our tests the electrons' masses of 12 semiconductors were 8% off HSE06's."}, "notes": ["A carrier's mass is the harmonic mean over directions.", "The distance to the next band is the least at one k-point, among the states within 0.1 eV of the edge.", "Coordinates of k are in the reciprocal axes of the conventional cell.", "The remaining notes are on the crystal's structure and ground state.", "The gap in r²SCAN is typically 20 to 30% too narrow, by our tests."], "caution": "The crystal's structure or ground state is in some doubt; see the notes after the results.", "values": {"electron_mass_mₑ": 0.5, "electron_masses_by_direction_mₑ": {"along b": 0.48, "along a": 0.51, "along c": 0.51}, "electron_density_of_states_mass_mₑ": 0.49, "effective_density_of_conduction_states_at_300_K_per_cm3": 8.7e+18, "conduction_bottom_at": "Γ", "distance_to_the_next_conduction_band_eV": 1.34, "hole_mass_mₑ": 3.8, "hole_masses_by_direction_mₑ": {"along c": 2.7, "along b": 4.3, "along a": 5.6}, "hole_density_of_states_mass_mₑ": 3.7, "effective_density_of_valence_states_at_300_K_per_cm3": 1.8e+20, "valence_top_at": "zone-boundary point k = (0, 1, 0)", "distance_to_the_next_valence_band_eV": 0.07}, "structure": {"cell": {"a": 5.774, "b": 10.014, "c": 9.762}, "sites": [["K", "4b", 0, 0.2428, 0.25], ["Al", "4a", 0.4462, 0, 0], ["N", "8c", 0.1537, 0.3637, 0.96], ["N", "8c", 0.2533, 0.0173, 0.8501], ["H", "8c", 0.08, 0.0278, 0.8601], ["H", "8c", 0.1095, 0.2711, 0.9276], ["H", "8c", 0.1975, 0.1456, 0.514], ["H", "8c", 0.2126, 0.4786, 0.744]], "relaxed_in": "r²SCAN", "starting_structure": "a calculated one from the Open Quantum Materials Database"}, "ground_state": {"method": "r²SCAN", "program": "dft", "energy_above_hull_meV_per_atom": 0, "magnetic_order": "none"}, "notes_on_the_results": {"notes": ["The remaining notes are on the crystal's structure and ground state.", "Learned potentials relaxed some other structures of this formula and put them higher, and DFT didn't calculate them, so one may still be lower."]}, "run_times": {"this_property": ["r²SCAN single point with band energies, 5 runs (28 atoms, 32 k-points): from 11 s (bands at 40 k-points) to 43 s (bands at 320 k-points) on 16 vCPUs (Intel Xeon), summing to 2.1 min.", "r²SCAN single point with band energies (28 atoms, 32 k-points, bands at 4 k-points): 18 s on 4 vCPUs (Intel Xeon).", "BoltzTraP2, band interpolation and Boltzmann transport (28 atoms, 5 bands, 376 irreducible k-points): 10 s on 4 vCPUs (AMD EPYC).", "Together these used 35 vCPU-minutes."]}}